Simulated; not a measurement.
{"film": "amorphous In–Ga–Zn oxide (In:Ga:Zn = 3:2:1)", "defect": "an oxygen vacancy", "method": "Plane-wave PAW DFT in VASP 6.6.1, with the potentials In_d, Ga_d_GW, Zn, O and H, at 450 eV, in a periodic amorphous cell of about 72 metal atoms, made self-consistent at the one k-point (¼, ¼, ¼). Each run begins with a rough one in PBEsol, which in a charged cell gives a BRMIX warning, as it starts from neutral atoms. Every run is a single point at a structure that r²SCAN relaxed in our DFT code, in a cell that a learned potential had quenched. A defect's structure is a minimum from a search about one site. It needn't be the lowest there, nor its charge the stable one. The cell has one defect for about 100 O, and a uniform background cancels any charge. Its O are matched to the perfect film's by the least movement, which also names any vacant site, and a distance from the defect is from the nearest of that site and its H. The O K edge is the absorption of X-rays by one O's 1s electron, in the dipole approximation, as the mean of three polarisations. The cell is made self-consistent, without spin, with a whole 1s electron or half of one taken from that O and from the cell, in the meta-GGA r²SCAN or LAK. With that density held, the empty levels are found at four special k-points. A line's energy is its level, plus the cost in total energy of the whole hole in the same functional, plus one constant for each method, which puts crystalline ZnO's highest peak at 537.6 eV, the median of seven published spectra, which span 1.1 eV. Lines are Gaussians, 1 eV wide at half height, and there are no vibrations or excitations of a second electron. Everything is for 528 to 548 eV. The edge is where the cross-section first reaches 0.25 Mb, the mean energy is weighted by it, and a peak is a maximum that stands out by 3% of the highest. An initial-state shift is the depth of r²SCAN's 1s level with no hole, less the mean in the perfect cell. For that, the levels of the half of the atoms that lie furthest from the defect are aligned with the perfect cell's. The O is the hydroxyl's, or at a vacancy the one within 4 Å whose level the vacancy changes most, up or down. It's compared with the O at the same site of the perfect film. A film's spectrum would be the mean over all its O. The initial-state shifts aren't corrected for the charged defect's periodic images or background. In, Ga and Zn count as bonded to O within 2.65, 2.35 and 2.5 Å, and to H within 2.45, 2.2 and 2.25, and H to O within 1.3.", "film's_making": "The film is modelled by 8 cubic, periodic and stoichiometric cells of 174 atoms, with no surface and no hydrogen of their own. A learned potential cooled each from a melt, at 10 K/ps from 1,900 to 700 K, at no pressure. r²SCAN relaxed the cells to zero pressure, though a cube keeps a shear stress of about 1 GPa, and aged them: it put a vacancy (neutral, and +2) or a proton at each O, or a hydride beside each metal atom, relaxed, undid that and relaxed again, and kept any form that was over 0.04 eV lower with no O–O or metal–metal bond. A wider search can still find lower ones. A sputtered or ALD film isn't made so, and its structure may differ.", "known_errors": "At three sites in r²SCAN with a whole hole, a 3×3×3 mesh in place of the four k-points changed the cross-section by 1% on average, and moved the edge and peaks by at most 0.1 eV, though a faint peak can come or go. No larger cell was tried, and no second code has repeated a spectrum.", "lab_check": "Six measured peaks of crystalline β-Ga₂O₃, In₂O₃ and Mg(OH)₂ were compared with our nearest ones. On the scale that we had fixed beforehand, from the highest peaks of ZnO and MgO, r²SCAN's with a whole hole were 1.0 eV off on average, or 30% of the peaks' spacing, which misses our bar of 15%. That matched different peaks of MgO, so after seeing the spectra we set the scale here on ZnO alone. On it the miss is 0.5 eV (15%) with a whole hole in either functional, which is no fresh test. Half a hole does as well on the oxides, but gives no separate first peak in the hydroxide. The heights weren't checked, and we found no measured spectrum of a film like these or of a defect.", "series": "O K edges: oxygen vacancies in amorphous In–Ga–Zn oxide (In:Ga:Zn = 3:2:1)", "cell": {"name": "cell 4, site 166", "atoms_with_no_defect": "In36 Ga24 Zn12 O102", "side_Å": 13.03, "film's_density_g/cm³": 6.15}, "charge": "+2", "metals_about_the_vacant_site_in_the_perfect_film": "In3", "atoms_within_4_Å_of_the_defect_or_described_below,_by_their_numbers_in_this_cell,_xyz_in_Å": "the vacant site: 0.00 0.00 0.00; In 16: 1.18 -0.18 -1.63; O 167: 2.01 0.41 0.26; In 33: 1.22 -1.15 1.54; O 83: -0.75 0.59 -2.19; In 0: -2.24 0.79 -0.50; O 140: -1.82 0.20 1.69; O 96: -0.45 -2.38 1.26; O 106: -2.62 -1.35 -0.33; O 73: 2.19 -2.12 -0.12; Ga 41: -2.14 -1.61 1.47; O 136: -1.56 2.84 -0.04; O 89: 0.66 -0.11 3.27; Ga 39: 2.51 2.20 0.39; O 153: 1.92 1.76 -2.30; O 134: 1.18 3.41 0.05; O 111: 0.89 -1.76 -3.05; Ga 46: -1.39 1.22 3.21; O 132: -0.08 2.43 2.86", "O": "atom 167", "is": "the most changed O within 4 Å", "neighbours_(and_how_many_O_each_metal_has)": "Ga at 1.86 Å (4 O), In at 2.14 Å (5 O), In at 2.17 Å (5 O)", "from_the_defect_Å": 2.06, "in_the_perfect_film": "Ga at 1.82 Å (4 O), In at 2.15 Å (6 O), In at 2.35 Å (6 O), In at 2.52 Å (7 O)", "moved_from_there_Å": 0.68, "initial-state_shift_in_r²SCAN_eV": 0.87, "of_which_the_change_from_the_perfect_film_eV": 0.85, "absorption_in_the_perfect_film": {"cross-section_in_Mb_at_every_0.5_eV_from_528_eV": {"r²SCAN, whole hole": "0.00 0.00 0.00 0.00 0.00 0.01 0.03 0.11 0.28 0.53 0.75 0.96 1.15 1.18 1.01 0.83 0.67 0.55 0.54 0.55 0.59 0.65 0.57 0.48 0.48 0.49 0.50 0.53 0.54 0.53 0.47 0.37 0.32 0.29 0.28 0.28 0.29 0.29 0.31 0.32 0.32", "r²SCAN, half a hole": "0.00 0.00 0.00 0.00 0.01 0.03 0.08 0.18 0.30 0.43 0.61 0.87 1.04 1.11 1.21 1.16 0.91 0.75 0.69 0.68 0.80 0.81 0.68 0.60 0.56 0.57 0.62 0.67 0.71 0.67 0.55 0.45 0.39 0.37 0.35 0.34 0.32 0.33 0.34 0.32 0.33", "LAK, whole hole": "0.00 0.00 0.00 0.00 0.00 0.01 0.05 0.14 0.33 0.56 0.74 0.94 1.13 1.16 1.02 0.81 0.63 0.52 0.51 0.51 0.55 0.62 0.54 0.46 0.47 0.47 0.47 0.50 0.52 0.53 0.47 0.37 0.31 0.28 0.27 0.28 0.28 0.29 0.31 0.32 0.32"}, "peaks_in_eV_(and_Mb)": {"r²SCAN, whole hole": "534.3 (1.20), 538.5 (0.65), 542.2 (0.54)", "r²SCAN, half a hole": "535.1 (1.22), 538.2 (0.84), 542.1 (0.71)", "LAK, whole hole": "534.3 (1.17), 538.5 (0.62), 542.4 (0.53)"}, "edge_eV": {"r²SCAN, whole hole": 531.93, "r²SCAN, half a hole": 531.8, "LAK, whole hole": 531.83}, "mean_energy_eV": {"r²SCAN, whole hole": 538.32, "r²SCAN, half a hole": 538.53, "LAK, whole hole": 538.27}}, "absorption_with_the_defect": {"cross-section_in_Mb_at_every_0.5_eV_from_528_eV": {"r²SCAN, whole hole": "0.00 0.00 0.00 0.00 0.00 0.02 0.09 0.18 0.42 0.77 0.92 1.01 0.99 0.86 0.80 0.75 0.72 0.69 0.55 0.46 0.45 0.49 0.57 0.63 0.60 0.49 0.40 0.38 0.41 0.42 0.39 0.36 0.34 0.33 0.35 0.38 0.41 0.41 0.42 0.43 0.43", "r²SCAN, half a hole": "0.00 0.00 0.00 0.00 0.01 0.05 0.12 0.27 0.53 0.72 0.87 1.00 0.95 0.85 0.92 1.00 1.01 0.89 0.68 0.57 0.55 0.61 0.72 0.78 0.73 0.59 0.50 0.49 0.52 0.51 0.45 0.40 0.38 0.38 0.41 0.45 0.44 0.45 0.46 0.45 0.46", "LAK, whole hole": "0.00 0.00 0.00 0.00 0.00 0.04 0.11 0.21 0.52 0.82 0.89 0.96 0.94 0.81 0.78 0.76 0.73 0.66 0.50 0.42 0.42 0.46 0.54 0.60 0.57 0.47 0.39 0.37 0.40 0.41 0.39 0.35 0.34 0.34 0.36 0.39 0.40 0.39 0.41 0.42 0.42"}, "peaks_in_eV_(and_Mb)": {"r²SCAN, whole hole": "533.7 (1.02), 539.6 (0.63), 542.3 (0.42)", "r²SCAN, half a hole": "533.6 (1.01), 535.8 (1.01), 539.5 (0.78), 542.1 (0.52)", "LAK, whole hole": "533.7 (0.97), 539.6 (0.61), 542.4 (0.41)"}, "edge_eV": {"r²SCAN, whole hole": 531.71, "r²SCAN, half a hole": 531.46, "LAK, whole hole": 531.59}, "mean_energy_eV": {"r²SCAN, whole hole": 538.46, "r²SCAN, half a hole": 538.53, "LAK, whole hole": 538.41}}, "change_from_the_perfect_film_eV": {"edge": {"r²SCAN, whole hole": -0.22, "r²SCAN, half a hole": -0.34, "LAK, whole hole": -0.24}, "mean energy": {"r²SCAN, whole hole": 0.13, "r²SCAN, half a hole": 0.0, "LAK, whole hole": 0.13}}, "run_times": ["r²SCAN ground state, with core levels and field gradients, in VASP, 2 runs (173 to 174 atoms): 469 to 548 s each on 16 vCPUs (AMD EPYC).", "r²SCAN single point with a core hole, and its absorption at that density, in VASP, 2 runs (173 to 174 atoms): 3,418 to 3,447 s each on 16 vCPUs (AMD EPYC).", "r²SCAN single point with half a core hole, and its absorption at that density, in VASP, 2 runs (173 to 174 atoms): 2,715 to 3,781 s each on 16 vCPUs (AMD EPYC).", "LAK single point with a core hole, and its absorption at that density, in VASP, 2 runs (173 to 174 atoms): 3,126 to 3,497 s each on 16 vCPUs (AMD EPYC).", "LAK ground state, with core levels and field gradients, in VASP, 2 runs (173 to 174 atoms): 647 to 793 s each on 16 vCPUs (AMD EPYC)."]}